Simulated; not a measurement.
{"property": "core-level binding energies and their shifts (XPS)", "surface": "TiN(111), with a full layer of NH in the places of the next N", "species": "Hf(OMe)4 (tetramethoxohafnium), adsorbed whole. Its Hf is bonded to 1 H and 3 N of the surface. It accepts 4 hydrogen bonds.", "structure_from": "r²SCAN+rVV10 in our DFT code relaxed it, after a search with a learned potential. It's the lowest structure found in which the adsorbate stays whole, and its reactions, which may lead lower, weren't searched for. In that functional it lies at -1.13 eV from the clean slab and the free adsorbate.", "series": ["Core levels after adsorption of compounds of Hf on TiN(111), with a full layer of NH in the places of the next N, changing the ligands", "Core levels after adsorption of Hf(OMe)4 on TiN(111), changing how the surface is ended"], "slab": "The slab was cut from the bulk crystal, with 7 atomic layers, of which 4 are Ti. The lowest 3 are held at the bulk's places. A held layer of O covers its back. Here its cell has 48 Ti, 48 N, 24 H, 16 O, Hf and 4 C in all, on 0.93 nm², which makes 1.08 of the added species per nm². The full, ordered layer is an idealised ending.", "definition": "A binding energy is the energy that takes one electron out of that atom's core shell, with the other electrons relaxed and the nuclei held, as in the main line of an X-ray photoelectron spectrum (XPS). It counts from the Fermi level. For a shift from a gas, the clean face's work function is added. A shift is this line less the other, so that a positive one is a higher binding energy. Its initial-state part is the change in the depth of the shell's Kohn–Sham level without a hole, and its final-state part is the rest, which is negative where the hole is better screened. Satellites, multiplets and vibrations are left out.", "method": "Plane-wave PAW DFT in VASP 6.6.1, in r²SCAN, RPBE and PBEsol, all on that one structure, with a cutoff of 450 eV, real-space projectors, Gaussian smearing of 0.15 eV, a shifted 3×3 mesh, and the Coulomb kernel cut off across the vacuum. The PAW files are Ti_sv, N_GW, H, O, Hf_sv_GW and C. Each energy is the difference of two self-consistent total energies, with and without the hole (ΔSCF). The hole is spherical and has no spin, and the rest of the core is frozen. The runs have no spin. The electron goes to the Fermi level. Our own classical correction, for a charge and its mirror image with the calculated dipole, takes out the repulsion of the hole's periodic images. Charges are Bader's, from critic2, and count the hole's own. They're only a rough guide to a shift, since a hole makes its atom's basin swell, and the border between two atoms of one element moves easily. So a species' gain of Bader electrons overstates what the hole draws from the slab, most of all where its atom is bonded to the surface. A bond here is a distance within about 0.4 Å of the sum of two covalent radii.", "scale": "The calculation gives only differences, so each functional is made to match one measured line of each element, which no shift depends on: Hf 4f7/2 at 14.2 eV from the Fermi level in hafnium (as given by the X-Ray Data Booklet); O 1s at 539.9 eV in H2O gas (as given by Ozaki et al., 2016); C 1s at 290.84 eV in CH4 gas (as given by Wang and Chong, 2025); N 1s at 405.52 eV in NH3 gas (as given by Jana and Herbert, 2023); Ti 2p3/2 at 453.8 eV from the Fermi level in titanium (as given by the X-Ray Data Booklet).", "known_errors": "Our lab check was on faces of metals, clean and with atoms or small molecules. r²SCAN missed 19 measured shifts of the substrate's own top atoms by 0.07 eV on average, or 20% of their mean size (RPBE by 0.06 eV and PBEsol by 0.06 eV), and by 0.1 at most, and had the right sign in 15 of the 15 of 0.2 eV or more. It missed 34 binding energies by 0.20 eV on average, or 0.05% (RPBE by 0.26 eV and PBEsol by 0.27 eV), and by 0.7 at most. In a change of those from one species or surface to another it missed by 0.29 eV, or 23% of the changes' mean size. That met our own marks. It had no case like this one, with such a species on this sort of substrate, so these values' errors may be larger. A transition metal's own line in a compound is less sure: r²SCAN missed 6 measured shifts of Ti, Cr, Fe and Co between gases by 0.45 eV on average, or 18% (HSE06 by 0.30 eV). The scale of Hf and Ti is set in a metallic crystal, and carries over to other materials less well. On such scales r²SCAN's binding energies of gases were off from measurements by -0.1 to +0.1 eV for Sn, -1.2 to -0.3 eV for Ti, -1.1 to -0.3 eV for Cr, +0.3 to +0.4 eV for Fe and +0.2 to +0.9 eV for Co (at most 0.3%), and no other element was tested. A distance between such a line and another element's has that error too, and shifts between like compounds should be surer. On the molecules by which we chose the PAW files, r²SCAN's shifts differed on average from those of all-electron PySCF, whose whole core relaxes, by 0.04 eV for Hf (2%; 3 molecules; 0.25 eV in the final-state part alone), 0.03 eV for O (2%; 8 molecules; 0.05 eV in the final-state part alone), 0.05 eV for C (1%; 10 molecules; 0.03 eV in the final-state part alone), 0.04 eV for N (1%; 8 molecules; 0.02 eV in the final-state part alone) and 0.09 eV for Ti (3%; 3 molecules; 0.10 eV in the final-state part alone). In tests on Al, Cu or Ru, a line moved by 0.02 eV on average and 0.07 at most with the holes twice as far apart, at the same coverage (6 holes, in PBEsol); by 0.01 eV on average and 0.02 at most with a finer k-mesh (6 holes, in PBEsol); by 0.04 eV on average and 0.14 at most with a cutoff of 600 eV and exact projectors (6 holes, in r²SCAN). At the top of a tall species the holes' distance moved one by 0.11 eV. No thicker slab of a metal was tested. No shift of a surface species from a free molecule was checked against measurements, and such a one also has the error of the face's vacuum level. The lines are for this coverage, and include the field of the species in the other cells. In three PBEsol tests outside metals, a quarter of the coverage moved a line by 0.14 to 0.37 eV, or 14 to 27% of the species' change to the vacuum level. A line also depends on its structure: bonds 0.02 Å shorter moved one molecule's Hf 4f by 0.22 eV.", "substrate": {"about": "Its own lines are of a hole in a supercell of 128 atoms of the bulk crystal, at the slab's calculated lattice. The scales' crystals have lattices of their own, so even a pure metal's line can differ a little from the one that sets its scale.", "binding_energy_eV": {"Ti 2p3/2": {"r²SCAN": 454.73, "RPBE": 454.75, "PBEsol": 454.76}, "N 1s": {"r²SCAN": 397.22, "RPBE": 397.22, "PBEsol": 397.43}}, "clean_face's_work_function_eV": {"r²SCAN": 2.43, "RPBE": 2.39, "PBEsol": 2.54}, "work_function_with_the_species_in_r²SCAN_eV": 4.08}, "lines": [{"line": "Hf 4f7/2", "atom": "Hf1", "which_is": "Hf in Hf(OMe)4, bonded to 4 O, and to 3 N of the surface", "atoms_like_it_with_itself": 1, "bond_lengths_ang": {"O": [2.01, 2.02, 2.07, 2.07], "surface N": [2.38, 2.48, 2.53]}, "height_over_the_clean_face's_outermost_heavy_atom_ang": 1.8, "binding_energy_eV": {"r²SCAN": 15.94, "RPBE": 15.66, "PBEsol": 15.54}, "shifts": [{"from": "free Hf(OMe)4's Hf bonded to 4 O", "eV": {"r²SCAN": -3.16, "RPBE": -3.2, "PBEsol": -3.12}, "initial-state_part_in_r²SCAN_eV": -1.19, "final-state_part_in_r²SCAN_eV": -1.97}], "in_r²SCAN": {"bader_charge_without_and_with_the_hole_e": [2.56, 2.64], "species'_gain_of_bader_electrons_with_the_hole": 0.56, "correction_for_the_hole's_images_already_included_eV": -0.09}}, {"line": "O 1s", "atom": "O2", "which_is": "O in Hf(OMe)4, bonded to C and Hf", "atoms_like_it_with_itself": 4, "bond_lengths_ang": {"C": [1.4], "Hf": [2.07]}, "hydrogen_bonds": ["accepted from N, 1.75 Å from the H"], "height_over_the_clean_face's_outermost_heavy_atom_ang": 2.4, "doubt": "With a hole in every cell the work function is under 2 eV, so the species probably draws too many electrons. In one such test, putting the holes twice as far apart cut those by 30%, and the line by 0.11 eV.", "binding_energy_eV": {"r²SCAN": 530.67, "RPBE": 530.59, "PBEsol": 530.79}, "shifts": [{"from": "free Hf(OMe)4's O bonded to C and Hf", "eV": {"r²SCAN": -3.78, "RPBE": -3.8, "PBEsol": -3.67}, "initial-state_part_in_r²SCAN_eV": -2.11, "final-state_part_in_r²SCAN_eV": -1.67}], "in_r²SCAN": {"bader_charge_without_and_with_the_hole_e": [-1.22, -0.71], "species'_gain_of_bader_electrons_with_the_hole": 0.32, "range_of_the_like_atoms'_initial-state_shifts_from_this_one_eV": [-0.01, 0.06], "correction_for_the_hole's_images_already_included_eV": -0.2}}, {"line": "C 1s", "atom": "C3", "which_is": "C in Hf(OMe)4, bonded to 3 H and O", "atoms_like_it_with_itself": 4, "bond_lengths_ang": {"H": [1.1, 1.1, 1.1], "O": [1.4]}, "height_over_the_clean_face's_outermost_heavy_atom_ang": 3.7, "doubt": "With a hole in every cell the work function is under 2 eV, so the species probably draws too many electrons. In one such test, putting the holes twice as far apart cut those by 30%, and the line by 0.11 eV.", "binding_energy_eV": {"r²SCAN": 286.28, "RPBE": 286.2, "PBEsol": 286.19}, "shifts": [{"from": "free Hf(OMe)4's C bonded to 3 H and O", "eV": {"r²SCAN": -3.26, "RPBE": -3.29, "PBEsol": -3.2}, "initial-state_part_in_r²SCAN_eV": -1.95, "final-state_part_in_r²SCAN_eV": -1.31}], "in_r²SCAN": {"bader_charge_without_and_with_the_hole_e": [0.57, -0.55], "species'_gain_of_bader_electrons_with_the_hole": 0.37, "range_of_the_like_atoms'_initial-state_shifts_from_this_one_eV": [-0.05, 0.26], "correction_for_the_hole's_images_already_included_eV": -0.27}}, {"line": "N 1s", "atom": "N4", "which_is": "surface N bonded to H and 3 Ti, and to Hf of the species", "atoms_like_it_with_itself": 3, "bond_lengths_ang": {"H": [1.03], "Ti": [2.02, 2.05, 2.1], "species Hf": [2.53]}, "hydrogen_bonds": ["donated to O, 1.91 Å from the H"], "height_over_the_clean_face's_outermost_heavy_atom_ang": 0.0, "binding_energy_eV": {"r²SCAN": 396.59, "RPBE": 396.55, "PBEsol": 396.72}, "shifts": [{"from": "the substrate's own line", "eV": {"r²SCAN": -0.63, "RPBE": -0.67, "PBEsol": -0.71}, "initial-state_part_in_r²SCAN_eV": -1.09, "final-state_part_in_r²SCAN_eV": 0.46}], "in_r²SCAN": {"bader_charge_without_and_with_the_hole_e": [-1.58, -1.4], "range_of_the_like_atoms'_initial-state_shifts_from_this_one_eV": [-0.04, 0.12], "correction_for_the_hole's_images_already_included_eV": -0.01}}], "agreement_of_the_functionals": {"shifts_whose_sign_they_agree_on": 4, "shifts_whose_sign_they_disagree_on": 0, "their_mean_span": "0.09 eV, or 3% of the shifts' mean size"}, "clean_face's_top_atoms'_binding_energies_in_r²SCAN_eV": ["N bonded to H and 3 Ti, 0.0 Å deep: 396.56", "N bonded to 6 Ti, 2.3 Å deep: 397.12"], "structure": {"about": "In Å, with z along the outward normal. The atoms with lines are numbered, and the rest of the species and the slab's nearest atoms follow.", "cell_ang": [[10.347, 0.0, 0.0], [-5.174, 8.961, 0.0], [0.0, 0.0, 24.0]], "atoms": ["Hf1 0.00 0.00 0.00", "O2 -1.79 -0.86 0.59", "C3 -2.32 -0.80 1.89", "N4 0.82 1.57 -1.80", "C 2.48 0.72 1.76", "O 1.84 0.78 0.51", "H 3.46 1.21 1.71", "H 1.90 1.23 2.54", "H 2.63 -0.32 2.08", "C -0.24 2.84 1.36", "O -0.76 1.64 0.87", "H -0.34 2.90 2.45", "H 0.83 2.96 1.12", "H -0.78 3.71 0.94", "C 0.33 -2.77 1.54", "O 0.78 -1.55 1.03", "H 0.32 -2.76 2.64", "H 1.01 -3.59 1.24", "H -0.68 -3.02 1.20", "H -3.21 -1.43 1.96", "H -1.60 -1.14 2.64", "H -2.60 0.23 2.14", "H 1.24 1.89 -0.92", "H -2.20 -0.06 -0.91", "H 3.15 0.22 -0.84", "H 1.14 -1.83 -0.92", "Ti -0.88 1.62 -2.89", "Ti 1.72 0.11 -2.93", "Ti 1.70 3.11 -2.92", "H -1.69 2.91 -0.82", "H 0.84 -4.36 -0.81", "H -1.78 -2.69 -0.81", "N 0.83 -1.34 -1.78", "N -1.70 0.12 -1.80", "H 0.86 4.57 -0.81", "N -0.02 0.12 -4.12", "H -4.28 -1.35 -0.80", "N 3.43 0.12 -1.82", "N -0.03 3.10 -4.13", "N 2.57 1.61 -4.14", "N -1.75 3.10 -1.82", "N 3.41 3.09 -1.82", "N 0.84 4.59 -1.82", "H 3.39 3.07 -0.80", "H 3.40 -2.87 -0.80", "N -1.75 -2.87 -1.82"]}, "run_times": ["the ground state of a slab in VASP, in PBEsol and then RPBE and then r²SCAN (141 atoms): 5,414 s on 16 vCPUs (Intel Xeon).", "a core hole of a slab in VASP, in PBEsol and then RPBE and then r²SCAN, 4 runs (141 atoms): 2,867 to 4,541 s each on 16 vCPUs (AMD EPYC, Intel Xeon)."]}